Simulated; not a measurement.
{"formula": "Sr2YWO6", "space_group": "C2/m", "property": "effective masses", "method": {"name": "r²SCAN+U without spin–orbit coupling or phonons, as the bare bands' conductivity masses, averaged over each edge's carriers at 300 K", "program": "The DFT code and BoltzTraP2 26.3.1"}, "notes": ["A carrier's mass is the harmonic mean over directions.", "The distance to the next band is the least at one k-point, among the states within 0.1 eV of the edge.", "The masses are averaged over magnetic domains.", "Spin–orbit coupling on its heavy atoms can change the masses markedly.", "The moments are held in their order, which a real crystal may have lost at 300 K. Another order, even of nearly the same energy, can halve or double a heavy mass.", "These masses can depend strongly on the U, and with the same U two codes differed by a quarter in one of our tests. Real carriers in such a crystal may hop as small polarons, which are left out.", "The remaining notes are on the crystal's structure and ground state.", "The gap in r²SCAN+U may be too narrow, but a U on Mo or W can also open a gap in a crystal that is really a metal.", "The magnetic orders were compared without spin–orbit coupling, which is strong on W, and can change which is lowest.", "r²SCAN+U can choose the wrong magnetic order, or give one to a crystal that really has none.", "A U can give moments to a compound with one d electron that really has none, as it does the metal SrVO₃, and VO₂, whose ions really pair."], "caution": "Some of these results are doubtful; see the notes after them.", "values": {"electron_mass_mₑ": 1.0, "electron_masses_by_direction_mₑ": {"at 5° from the normal to the bc plane": 0.69, "across that direction": 1.3}, "electron_density_of_states_mass_mₑ": 2.3, "effective_density_of_conduction_states_at_300_K_per_cm3": 8.5e+19, "distance_to_the_next_conduction_band_of_its_spin_eV": 0.11, "hole_mass_mₑ": 5.6, "hole_masses_by_direction_mₑ": {"at 3° from c": 3.9, "along b": 4.0, "at 3° from the normal to the bc plane": 36}, "hole_density_of_states_mass_mₑ": 7.7, "effective_density_of_valence_states_at_300_K_per_cm3": 5.4e+20, "distance_to_the_next_valence_band_of_its_spin_eV": 2.37}, "structure": {"cell": {"a": 9.971, "b": 5.873, "c": 5.891, "beta": 125.62}, "sites": [["Sr", "4i", 0.2477, 0, 0.7315], ["Y", "2a", 0, 0, 0], ["W", "2d", 0, 0.5, 0.5], ["O", "4i", 0.2721, 0, 0.1854], ["O", "8j", 0.0491, 0.2604, 0.3126]], "relaxed_in": "r²SCAN+U (U = 3 eV on W)", "starting_structure": "a calculated one from the Alexandria database"}, "ground_state": {"method": "r²SCAN+U", "program": "dft", "energy_above_hull_meV_per_atom": 17, "magnetic_order": "antiferromagnetic"}, "notes_on_the_results": {"notes": ["The magnetic cell is twice as large as the crystal's primitive cell. That folds the bands, so the next band can be the same one, brought from another wavevector.", "The remaining notes are on the crystal's structure and ground state.", "The lowest calculated mixture of competing phases rests on the fitted energy of W, with which that metal's compounds are usually off by 0.1 eV for each of its atoms, and seldom by over 0.3. Alloys and other metal-rich compounds of W are left out in r²SCAN+U, and one of them might lower the mixture."], "on_the_method": {"known_error": "We have no test on magnets or on bands as narrow as its holes', whose masses depend strongly on the functional and the U, and whose real carriers often hop as small polarons."}}, "run_times": {"this_property": ["r²SCAN+U single point with band energies, 5 runs (20 atoms, 175 k-points, spin-polarised): from 40 s (bands at 98 k-points) to 94 s (bands at 300 k-points) on 16 vCPUs (AMD EPYC), summing to 6.4 min.", "BoltzTraP2, band interpolation and Boltzmann transport (20 atoms, 8 bands, 626 irreducible k-points): 9 s on 4 vCPUs (Intel Xeon).", "Together these used 1.7 vCPU-hours."]}}